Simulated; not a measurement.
{"formula": "Ba7SrAu3", "space_group": "Cm", "property": "electric field gradients and quadrupole couplings", "method": {"name": "r²SCAN+rVV10", "program": "dft", "known_error": "These runs use the DFT code's usual PAW data, as the ground state did."}, "notes": ["The gradients are for atoms at rest. Vzz is the tensor's principal value of largest size. A coupling is the size of eQVzz/h, for the isotope's tabulated quadrupole moment Q (Stone, IAEA, INDC(NDS)-0833, 2021). A site's number counts its element's sites in the structure's order.", "Spin–orbit coupling is left out, which can move the gradients at and beside Au. In our tests it moved some heavy elements' by next to nothing, and Bi's in Bi₂Se₃ by over half.", "The gradients are those of the magnetic state, whose order, uneven filling of the orbitals or slight distortion can give a site a gradient or an asymmetry that the structure's symmetry forbids. Where it makes a site's atoms differ, the largest is given. An NQR line leaves out the hyperfine field of that order, which would split it."], "caution": "Some of these results are doubtful; see the notes after them.", "values": {"sites": {"Ba1": {"Vzz_1e21_V_per_m2": 3.43, "asymmetry": 0.27, "isotope": "137Ba", "quadrupole_coupling_size_MHz": 19.6, "highest_NQR_line_MHz": 9.9}, "Ba2": {"Vzz_1e21_V_per_m2": 3.31, "asymmetry": 0.01, "isotope": "137Ba", "quadrupole_coupling_size_MHz": 18.9, "highest_NQR_line_MHz": 9.43}, "Ba3": {"Vzz_1e21_V_per_m2": -0.9, "asymmetry": 0.65, "isotope": "137Ba", "quadrupole_coupling_size_MHz": 5.15, "highest_NQR_line_MHz": 2.75}, "Ba4": {"Vzz_1e21_V_per_m2": 3.77, "asymmetry": 0.48, "isotope": "137Ba", "quadrupole_coupling_size_MHz": 21.5, "highest_NQR_line_MHz": 11.2}, "Ba5": {"Vzz_1e21_V_per_m2": 3.5, "asymmetry": 0.27, "isotope": "137Ba", "quadrupole_coupling_size_MHz": 20.0, "highest_NQR_line_MHz": 10.1}, "Sr": {"Vzz_1e21_V_per_m2": 0.33, "asymmetry": 0.56, "isotope": "87Sr", "quadrupole_coupling_size_MHz": 2.4, "highest_NQR_line_MHz": 0.389}, "Au1": {"Vzz_1e21_V_per_m2": -6.04, "asymmetry": 0.58, "Vzz_axis": "at 14° to its shortest bond (to Sr)", "isotope": "197Au", "quadrupole_coupling_size_MHz": 79.9, "highest_NQR_line_MHz": 42.1}, "Au2": {"Vzz_1e21_V_per_m2": -6.49, "asymmetry": 0.19, "Vzz_axis": "at 19° to its shortest bond (to Sr)", "isotope": "197Au", "quadrupole_coupling_size_MHz": 85.9, "highest_NQR_line_MHz": 43.2}}}, "structure": {"cell": {"a": 15.038, "b": 9.28, "c": 10.989, "beta": 133.14}, "sites": [["Ba", "2a", 0, 0, 0], ["Ba", "2a", 0.0963, 0, 0.6775], ["Ba", "2a", 0.5013, 0, 0.0038], ["Ba", "4b", 0.2588, 0.2548, 0.5105], ["Ba", "4b", 0.3434, 0.2443, 0.1706], ["Sr", "2a", 0.6007, 0, 0.6715], ["Au", "2a", 0.5513, 0, 0.3432], ["Au", "4b", 0.2961, 0.2523, 0.8367]], "relaxed_in": "r²SCAN+rVV10", "starting_structure": "a calculated one from the Alexandria database"}, "ground_state": {"method": "r²SCAN+rVV10", "program": "dft", "energy_above_hull_meV_per_atom": 19, "magnetic_order": "ferromagnetic", "kind_of_order_is_decided_in_this_method": false}, "notes_on_the_results": {"notes": ["By Löwdin's projections in the DFT code, Au1's d orbitals hold 9.68 electrons, and dxy + dx²−y² − (dxz + dyz)/2 − dz² is −0.01, with z along the axis of Vzz; Au2's d orbitals hold 9.68 electrons, and dxy + dx²−y² − (dxz + dyz)/2 − dz² is −0.01, with z along the axis of Vzz. These counts move charge from anions to cations, so they compare only between sites with like neighbours, and to about 0.03 electron. A positive imbalance makes Vzz more positive, but uneven p orbitals, which aren't counted, often outweigh it.", "The gradient at Au1 and Au2 is less sure than the known error says. Those of linear gold(I) were 11 to 38% too small, and those of square-planar gold(III) up to 1.9 mm/s off, most of all where the measured one is near zero.", "At Ba1, Ba2, Ba3, Ba4, Ba5 and Sr, a coarser mesh of k-points may change the gradient by up to a quarter, or by 0.04 × 10²¹ V/m² where it is small.", "The remaining notes are on the crystal's structure and ground state.", "The magnetic order is undecided, since no order with opposed spins was tried. DFT often gives a metal weak moments that the real one lacks, so this one's may not be real."]}, "run_times": {"this_property": ["r²SCAN+rVV10 single point with electric field gradients (11 atoms, 360 k-points, spin-polarised): 7.5 min on 16 vCPUs (Intel Xeon).", "r²SCAN+rVV10 single point with electric field gradients on a coarser k-mesh as a check (11 atoms, 180 k-points, spin-polarised): 5.6 min on 16 vCPUs (Intel Xeon).", "r²SCAN+rVV10 single point (11 atoms, 180 k-points, spin-polarised): 24 min on 16 vCPUs (AMD EPYC).", "Together these used 9.8 vCPU-hours."]}}